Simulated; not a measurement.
{"formula": "Ti4InPN2", "space_group": "P-6m2", "property": "relaxed structure and formation energy", "method": {"name": "r²SCAN", "program": "dft", "known_error": "On compounds other than oxides and halides in our tests, it missed measured formation enthalpies by 0.06 eV per atom and volumes by 1.6% on average. Its competing phases and elements may have used any of our builds. Put on one zero, their energies agreed within 0.13 meV per atom in nine of ten, but about one magnetic run in fifty ended in another state."}, "notes": ["A learned potential took the relaxation's first steps, and DFT finished it. No distortion of lower symmetry was looked for, except any that an order of spins or orbitals brings, so the crystal may be unstable against one.", "The hull is built from a list of measured and predicted phases of these elements, in the same method. Most of those were relaxed by a learned potential and then loosely by DFT, which in a few left the potential's cell as it was.", "In our tests the cohesive energies of 22 transition metals missed by 0.4 eV per atom on average, and a compound carries its elements' errors in proportion.", "The states at the Fermi level are averaged over about 0.1 eV.", "A label such as Ti1 counts that element's sites, in the structure's order.", "Our list of phases has no other structure of this formula, so none was compared."], "structure": {"cell": {"a": 3.113, "c": 12.626}, "sites": [["Ti", "2g", 0, 0, 0.3655], ["Ti", "2h", "1/3", "2/3", 0.1886], ["In", "1a", 0, 0, 0], ["P", "1d", "1/3", "2/3", 0.5], ["N", "2i", "2/3", "1/3", 0.2728]], "relaxed_in": "r²SCAN", "before_relaxation": {"source": "a calculated one from the Open Quantum Materials Database", "space_group": "P-6m2", "cell": {"a": 3.115, "c": 12.66}, "sites": [["Ti", "2g", 0, 0, 0.365], ["Ti", "2h", "1/3", "2/3", 0.1885], ["In", "1a", 0, 0, 0], ["P", "1d", "1/3", "2/3", 0.5], ["N", "2i", "2/3", "1/3", 0.2724]]}}, "values": {"formation_energy_eV_per_atom": -1.393, "energy_above_hull_meV_per_atom": 60, "cohesive_energy_eV_per_atom": 5.66, "band_gap_eV": 0.0, "states_at_fermi_level_per_eV_per_atom": 0.41, "unenhanced_sommerfeld_coefficient_mJ_per_K2_per_mol_of_atoms": 0.96, "density_g_per_cm3": 5.72, "volume_Å3_per_atom": 13.24, "magnetic_order": "none", "dimensions_of_bonding": 3, "is_polar": false, "nearest_neighbours_Å": {"Ti–N": 2.09, "Ti–P": 2.47, "Ti–In": 2.98}, "neighbours": {"Ti1": "3 N at 2.14 Å, 3 P at 2.47 Å and 10 Ti (3 at 2.87, 6 at 3.11 and 1 at 3.40 Å) [TiN₃P₃ octahedron, angles 78 to 94°]", "Ti2": "3 N at 2.09 Å, 9 Ti (3 at 2.87 and 6 at 3.11 Å) and 3 In at 2.98 Å", "In": "6 Ti at 2.98 Å and 6 In at 3.11 Å [anticuboctahedron]", "P": "6 Ti at 2.47 Å", "N": "6 Ti (3 at 2.09 and 3 at 2.14 Å)"}, "lowest_mixture_of_other_formulas": [{"formula": "Ti3PN", "space_group": "Cmcm", "share_of_atoms": 0.625, "formation_energy_eV_per_atom": -1.547, "structure_is_from": "Alexandria"}, {"formula": "TiN", "space_group": "Fm-3m", "share_of_atoms": 0.25, "formation_energy_eV_per_atom": -1.943, "structure_is_from": "the Materials Project"}, {"formula": "In", "share_of_atoms": 0.125}], "energy_above_that_mixture_meV_per_atom": 60}, "notes_on_the_results": {"notes": ["Through its 3 P and 3 N, Ti1 shares a face with 1 Ti, edges with 9 Ti, and corners with 9 Ti (Ti–N/P–Ti 137 to 178°). Through its 3 N, Ti2 shares edges with 3 Ti, and corners with 9 Ti (Ti–N–Ti 96 to 178°). That count leaves out In.", "The formation energy is relative to ω-Ti (lower in r²SCAN than its usual form), tetragonal In, black P (measured enthalpies usually start from red P or else from white P, which lies higher) and N₂ molecules.", "No lower state came from starting with parallel spins."]}, "run_times": {"relaxation_and_ground_state": ["The learned potential PET-MAD, first guess at the structure, which DFT may not use (8 atoms): 13 s on 4 vCPUs (AMD EPYC).", "r²SCAN single point, 5 runs (8 atoms): from 8 s (363 k-points, light settings) to 15 s (1,024 k-points) on 4 vCPUs, summing to 56 s.", "r²SCAN relaxation (8 atoms, 432 k-points, 6 steps): 16 s on 4 vCPUs (Intel Xeon).", "r²SCAN single point with band energies (8 atoms, 676 k-points, bands at 204 k-points): 18 s on 4 vCPUs (Intel Xeon).", "Together these used 6.9 vCPU-minutes."]}}